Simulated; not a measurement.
{"formula": "NbWB2", "space_group": "Amm2", "property": "orbital make-up of the electronic states", "method": {"name": "r²SCAN, with Löwdin's projections of the states", "program": "our DFT code", "known_error": "In our tests on 61 crystals, our DFT code and VASP agreed within 0.05 eV on a centre and 1 point on a share nine times in ten, but another choice of orbitals often changes a share by 10 to 60% of itself, and typically moves a centre by 0.1 eV, or by 0.3 for an early metal's d and 0.7 for a metal's p."}, "notes": ["Our DFT code projects the states on free atoms' orbitals, made orthogonal by Löwdin's method, and our own script averages over energy, so counts and shares are approximate.", "A shell's centre is the mean energy of the middle 80% of its filled states, over all its element's atoms, and its marks are the means around their 10% and 90% points. Its count includes its share of the bonds, so a formally empty shell has one too.", "Energies are from the Fermi level, and states are counted down to −17 eV. A shell may have gaps between its marks, so its centre is a mean and needn't be a level. Weight in a distant band can pull a mark far out, and the centre too.", "Densities of states are of both spins, and are converged to about 5%, except beside narrow peaks and in dips. Those at the Fermi level are averaged over about 0.1 eV, so beside a steep edge they take in its tail.", "The rest of the states lies in shells that aren't named, such as most elements' outer s, or in no orbital, as between the atoms. Most metals' empty p shells aren't projected on, so their neighbours' counts and shares take in part of that weight.", "These states are calculated without spin–orbit coupling, which would split W 5d."], "structure": {"cell": {"a": 3.125, "b": 3.229, "c": 8.585}, "sites": [["Nb", "2a", 0, 0, 0], ["W", "2b", 0.5, 0, 0.29], ["B", "2a", 0, 0, 0.7076], ["B", "2b", 0.5, 0, 0.5885]], "relaxed_in": "r²SCAN", "starting_structure": "a calculated one from the Materials Project"}, "values": {"filled_shells": {"Nb 4d": {"electrons_per_atom": 4.2, "centre_eV": -3.81, "lower_mark_eV": -8.1, "upper_mark_eV": -1.0}, "W 5d": {"electrons_per_atom": 4.9, "centre_eV": -3.84, "lower_mark_eV": -7.8, "upper_mark_eV": -1.1}, "B 2p": {"electrons_per_atom": 2.5, "centre_eV": -5.35, "lower_mark_eV": -9.5, "upper_mark_eV": -2.8}}, "states_at_the_fermi_level_per_eV_per_atom": 0.36, "mean_states_per_eV_per_atom_in_ranges_from_the_fermi_level": {"−1.5 to 0 eV": 0.23, "−0.3 to 0 eV": 0.33, "0 to 0.3 eV": 0.34, "0 to 1.5 eV": 0.39}, "shares_at_the_fermi_level_percent": {"Nb 4d": 43, "W 5d": 41, "B 2p": 13, "the rest": 4}, "states_at_the_fermi_level_per_eV_per_atom_of_its_element": {"Nb 4d": 0.62, "W 5d": 0.59, "B 2p": 0.091}}, "ground_state": {"method": "r²SCAN", "program": "our DFT code", "energy_above_hull_meV_per_atom": 0, "magnetic_order": "none"}, "notes_on_the_results": {"notes": ["Within 1.5 eV of the Fermi level the density of states, per eV and atom and averaged over about 0.1 eV, is highest (0.46) at +1.45 eV. Within 1.5 eV of the Fermi level it is lowest (0.13) at −1.15 eV."]}, "run_times": {"this_property": ["Our DFT code, r²SCAN single point with density of states (4 atoms, 1,584 k-points, 10,164-point k-mesh for the density of states): 22 s on 16 vCPUs (AMD EPYC)."]}}